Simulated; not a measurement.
{"formula": "Rb2C6O4Br2·2H2O", "space_group": "P2_1/c", "property": "Bader charges", "method": {"name": "r²SCAN+rVV10, with Bader's analysis of the density", "program": "our DFT code", "known_error": "In our tests on over 100 crystals, our DFT code's and VASP's mean charges of an element differed by 0.01 e in the median, and by about 0.3 e at most, in perchlorates, where our DFT code's match a calculation with all the electrons."}, "notes": ["Sites are numbered by element in the order of the structure's list, and are given only where an element's atoms differ by 0.05 e or more.", "A Bader charge is not an oxidation state: in a salt it's usually smaller, and in an alloy it also counts how the atoms share the space.", "Our own script averages the atoms' charges, and gives any maximum of the density on a bond between two like atoms of a non-metal or metalloid to those atoms.", "The remaining notes are on the crystal's structure and ground state.", "The gap in r²SCAN+rVV10 is typically 20 to 30% too narrow, by our tests."], "caution": "The crystal's structure or ground state is in some doubt; see the notes after the results.", "structure": {"cell": {"a": 3.899, "b": 9.417, "c": 15.184, "beta": 100.51}, "sites": [["Rb", "4e", 0.1274, 0.1624, 0.2989], ["H", "4e", 0.4936, 0.0715, 0.7547], ["H", "4e", 0.4042, 0.1436, 0.6615], ["C", "4e", 0.3748, 0.643, 0.4956], ["C", "4e", 0.3737, 0.5667, 0.5744], ["C", "4e", 0.4899, 0.5877, 0.4202], ["O", "4e", 0.2721, 0.6147, 0.6423], ["O", "4e", 0.344, 0.0629, 0.6954], ["O", "4e", 0.4904, 0.6524, 0.3487], ["Br", "4e", 0.2231, 0.6649, 0.9915]], "relaxed_in": "r²SCAN+rVV10", "starting_structure": "a measured one from the Crystallography Open Database"}, "values": {"mean_charges_e": {"Rb": 0.89, "H": 0.61, "C": 0.57, "O": -1.25, "Br": -0.1}, "charges_of_unlike_sites_e": {"C1": -0.13, "C2": 0.9, "C3": 0.95}, "mean_basin_volumes_Å3": {"Rb": 25.5, "H": 1.8, "C": 8.1, "O": 17.1, "Br": 32.3}}, "ground_state": {"method": "r²SCAN+rVV10", "program": "our DFT code", "energy_above_hull_meV_per_atom": 250, "magnetic_order": "none"}, "notes_on_the_results": {"notes": ["The remaining notes are on the crystal's structure and ground state.", "Its volume ends 5% smaller than in the measured structure from which it began."]}, "run_times": {"this_property": ["Our DFT code, r²SCAN+rVV10 single point with Bader charges (40 atoms, 72 k-points): 35 s on 16 vCPUs (AMD EPYC)."]}}